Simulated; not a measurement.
{"formula": "Cu3Zn2", "space_group": "Fdd2", "property": "electric field gradients and quadrupole couplings", "method": {"name": "r²SCAN", "program": "dft", "known_error": "In our tests on 74 crystals, 83 quadrupole couplings of various elements lay typically 10% from the measured ones, and within 25% four times in five, though small ones can be far off."}, "notes": ["The gradients are for atoms at rest. Vzz is the tensor's principal value of largest size. A coupling is the size of eQVzz/h, for the isotope's tabulated quadrupole moment Q (Stone, IAEA, INDC(NDS)-0833, 2021). A site's number counts its element's sites in the structure's order."], "caution": "Some of these results are doubtful; see the notes after them.", "structure": {"cell": {"a": 8.595, "b": 12.268, "c": 4.663}, "sites": [["Cu", "8a", 0, 0, 0], ["Cu", "16b", 0.0424, 0.0992, 0.466], ["Zn", "16b", 0.0293, 0.2, 0.9326]], "relaxed_in": "r²SCAN", "starting_structure": "a calculated one from the Alexandria database"}, "values": {"sites": {"Cu1": {"Vzz_1e21_V_per_m2": -2.15, "asymmetry": 0.88, "Vzz_axis": "along c", "isotope": "63Cu", "quadrupole_coupling_size_MHz": 11.4, "highest_NQR_line_MHz": 6.41}, "Cu2": {"Vzz_1e21_V_per_m2": -1.83, "asymmetry": 0.68, "Vzz_axis": "at 50° to its shortest bond (to Zn)", "isotope": "63Cu", "quadrupole_coupling_size_MHz": 9.72, "highest_NQR_line_MHz": 5.22}, "Zn": {"Vzz_1e21_V_per_m2": 1.3, "asymmetry": 0.92, "isotope": "67Zn", "quadrupole_coupling_size_MHz": 3.85, "highest_NQR_line_MHz": 1.03}}}, "ground_state": {"method": "r²SCAN", "program": "dft", "energy_above_hull_meV_per_atom": 16, "magnetic_order": "none"}, "notes_on_the_results": {"notes": ["By Löwdin's projections, Cu1's d orbitals hold 9.82 electrons, and dxy + dx²−y² − (dxz + dyz)/2 − dz² is 0.00, with z along the axis of Vzz; Cu2's d orbitals hold 9.82 electrons, and dxy + dx²−y² − (dxz + dyz)/2 − dz² is 0.00, with z along the axis of Vzz. These counts move charge from anions to cations, so they compare only between sites with like neighbours, and to about 0.03 electron. A positive imbalance makes Vzz more positive, but uneven p orbitals, which aren't counted, often outweigh it.", "At Zn, a coarser mesh of k-points may change the gradient by up to a quarter, or by 0.04 × 10²¹ V/m² where it is small.", "Where the asymmetry is near 1, Vzz's sign and axis say little."]}, "run_times": {"this_property": ["r²SCAN single point with electric field gradients, 2 runs (10 atoms): 29 s (1,620 k-points) and 53 s (3,600 k-points) on 16 vCPUs (AMD EPYC).", "r²SCAN single point (10 atoms, 768 k-points): 98 s on 4 vCPUs (AMD EPYC).", "Together these used 28 vCPU-minutes."]}}